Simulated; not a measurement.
{"formula": "La2Ni3AuSb4", "space_group": "P-4m2", "property": "plasma frequency and Fermi velocity", "method": {"name": "r²SCAN", "program": "The DFT code and BoltzTraP2 26.3.1", "known_error": "In our tests on 28 metals, its plasma frequencies missed the measured ones by 13% in the median and were mostly too high, most of all in the magnets Fe and FeSn, at 1.7 and 2.6 times the measured."}, "notes": ["BoltzTraP2 interpolated the bands from 1560 irreducible k-points. The sums over the Fermi surface are at 300 K, without spin–orbit coupling. The plasma frequency is Drude's, unscreened. All electrons are taken to have one mean free path λ, which isn't calculated. Correlations that make electrons heavier are left out."], "values": {"plasma_frequency_eV": 3.21, "rms_fermi_velocity_1e5_m_per_s": 4.75, "resistivity_times_mean_free_path_1e-16_ohm_m2": 24.6, "lowest_plasma_frequency_eV": 2.87, "highest_plasma_frequency_eV": 3.36, "resistivity_times_mean_free_path_along_best_axis_1e-16_ohm_m2": 21.7, "resistivity_times_mean_free_path_along_worst_axis_1e-16_ohm_m2": 33.4}, "structure": {"cell": {"a": 4.591, "c": 10.117}, "sites": [["La", "2g", 0, 0.5, 0.2475], ["Ni", "1a", 0, 0, 0], ["Ni", "2g", 0, 0.5, 0.6125], ["Au", "1b", 0.5, 0.5, 0], ["Sb", "1c", 0.5, 0.5, 0.5], ["Sb", "1d", 0, 0, 0.5], ["Sb", "2g", 0, 0.5, 0.8599]], "relaxed_in": "r²SCAN", "starting_structure": "a calculated one from the Alexandria database"}, "ground_state": {"method": "r²SCAN", "program": "dft", "energy_above_hull_meV_per_atom": 57, "magnetic_order": "none"}, "notes_on_the_results": {"notes": ["The plasma frequency is 3.36 eV in the ab plane and 2.87 along c, with a root mean square of 3.21. On their own k-mesh, these sums have 0.37 states per eV and atom at the Fermi level.", "The resistivity times λ is 21.7 × 10⁻¹⁶ Ω m² in the ab plane and 33.4 along c, with a harmonic mean of 24.6."]}, "run_times": {"this_property": ["r²SCAN single point with band energies (10 atoms, 216 k-points, bands at 50 k-points): 27 s on 4 vCPUs (AMD EPYC).", "r²SCAN single point with band energies, 9 runs (10 atoms, 216 k-points): from 15 s (bands at 105 k-points) to 48 s (bands at 600 k-points) on 16 vCPUs (AMD EPYC), summing to 5.2 min.", "BoltzTraP2, band interpolation and Boltzmann transport, 5 runs (10 atoms, 6 bands): from 2 s (50 irreducible k-points) to 19 s (1,560 irreducible k-points) on 4 vCPUs (AMD EPYC), summing to 32 s.", "Together these used 87 vCPU-minutes."]}}